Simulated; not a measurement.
{"subject": "InGaZnO₄ with Ge on 4% of the Zn sites (4.9×10²⁰ cm⁻³)", "series": ["Dopants on 4% of the Zn sites of InGaZnO₄ (4.9×10²⁰ cm⁻³)", "Ge on Zn in InGaZnO₄"], "host": {"name": "InGaZnO₄", "space_group": "R3m", "conventional_vectors_ang": {"a": [-1.655, 2.867, 0.0], "b": [3.311, 0.0, 0.0], "c": [0.0, 0.0, -25.765]}, "about": "Its lattice was relaxed beforehand in our DFT code, with r²SCAN. It's a crystal with its Ga and Zn in separate layers. Real IGZO has those mixed, and in transistors is mostly amorphous.", "conduction_edge_at": "Γ", "valence_edge_at": "0.33 of the way from Γ to Z"}, "cell": {"about": "One neutral dopant in a periodic cell with the undoped lattice, so the dopants form an ordered array, all of them substitutional, with no pairs, clusters or compensating defects. It doesn't show whether so much can be dissolved, or how much of it would be active in a real sample. In particular, one neutral dopant can't form a negative DX centre by taking another's electron.", "formula": "Zn24In25Ga25O100Ge", "nearest_dopants_apart_ang": 12.8, "vectors_ang": [[0.0, -9.557, -8.588], [8.277, -4.779, 8.588], [-8.277, -4.779, 8.588]]}, "structure": {"method": "r²SCAN in VASP 6.6.1 (our patched build), on a k-mesh of 3×3×3, through Γ, with our own optimiser. PBEsol first relaxed 6 starts with no symmetry in a cell of 63 atoms: the dopant on its site, with its neighbours moved out or in, with a bond broken in either of two ways, and shaken. r²SCAN then relaxed the lowest few there, each with the symmetry that it nearly had, and the best once more with no symmetry and a bond stretched. That search was repeated in a cell of 28 atoms, where free electrons cost more, and its best form, if new, was tried too. The lowest, and up to five others that might be lower at this concentration, were then relaxed in this cell. A form with less symmetry is taken only if it's lower by about 0.03 eV. In r²SCAN, a dopant whose valence differs from the replaced atom's began with a moment, and unless one is given lost it, or was lower without it. A hybrid's own relaxation, which wasn't run, might trap a carrier that this leaves free.", "known_error": "The search can miss a lower form for a dopant with two or more spare electrons. ", "site": "Zn site, beside 4 O", "point_group": "3m", "keeps_the_site's_symmetry": true, "dopant's_move_ang": 0.02, "bonds_ang": ["O 1.798", "O 1.798", "O 1.798", "O 1.804"], "the_replaced_atom's_bonds_ang": ["O 1.969", "O 1.993", "O 1.993", "O 1.993"], "atoms_near_the_dopant_ang": ["Ge 0.000 0.000 0.000", "O 0.000 1.735 0.472", "O -1.502 -0.867 0.472", "O 1.502 -0.867 0.472", "O 0.000 0.000 -1.804", "O 0.000 0.000 2.474", "Ga 0.000 1.901 2.658", "Ga -1.646 -0.950 2.658", "Ga 1.646 -0.950 2.658", "Zn 3.352 0.022 0.000", "Zn -3.352 0.022 0.000", "Zn -1.657 -2.914 0.000", "Zn 1.657 -2.914 0.000", "Zn 1.696 2.892 0.000", "Zn -1.696 2.892 0.000", "In 0.000 1.952 -3.037", "In -1.690 -0.976 -3.037", "In 1.690 -0.976 -3.037", "O 3.310 -0.004 -1.958", "O -3.310 -0.004 -1.958", "O -1.658 -2.864 -1.958", "O 1.658 -2.864 -1.958", "O 1.651 2.868 -1.958", "O -1.651 2.868 -1.958", "O 0.000 -3.816 0.576", "O -3.305 1.908 0.576", "O 3.305 1.908 0.576", "O -1.659 -2.816 2.461", "O 1.660 -2.816 2.461", "O -1.609 2.845 2.461", "O 1.609 2.845 2.461", "O -3.269 -0.029 2.461", "O 3.269 -0.029 2.461"]}, "lattice_strain": {"method": "r²SCAN in VASP 6.6.1 (our patched build): the doped cell's stress, less the undoped cell's and corrected for the plane waves' cutoff and the forces left on its atoms, over the host's stiffness. This is the strain that would free the cell, to first order, averaged over the dopant's orientations. It includes the free carriers' own effect. The bands below are at the undoped lattice, and the gap's further change is the undoped host's under this strain, in r²SCAN.", "known_error": "Against measured lattices, for 17 dopants in Si, Ge, diamond, GaAs, GaSb and two oxides, the median error in the strain over the dopants' density was 0.25 Å³, or 9%, with every sign right, which passed our check. In those oxides, Nb's in SrTiO₃ was 1% too large, and Sn's in In₂O₃ 37% too small. It has no layered host.", "mean_linear_strain_percent": 0.143, "by_axis_percent": {"across c": 0.1, "along c": 0.23}, "linear_strain_over_the_dopants'_density_ang3": 2.92, "gap's_further_change_eV": -0.019}, "bands": {"method": "Each method is a self-consistent run in VASP 6.6.1 (our patched build) on the structure above, with a Gaussian smearing of 0.08 eV and no spin–orbit coupling. Our own script unfolds its orbitals by projecting them on the host's Bloch states. A doped cell's band edge is where most of the weight of the host's edge state has gone, so the dopant's own states may lie in the gap beyond it. Where the dopant splits degenerate states, an edge or valley is the mean of those that fold onto one k-point of the cell. Changes are from the same cell with no dopant, and an edge's own shift is against the mean potential at the cores of the host's atoms beyond the dopant's neighbours. A share on an atom is that of the weight within all the atoms' spheres. Carriers count as free where over half of their orbital (or 35%, if that gives a whole number of them) lies on the host's few states nearest the edge, or nearly all on its nearest dozen, and the edge itself holds some. Two filled orbitals that share one such state evenly count as one. The plane waves reach 430 eV, with the PAW files Ga_d_GW, Ge_d_GW, In_d_GW, O_GW and Zn_GW. The undoped host's Fermi surface for that many carriers comes from fine k-meshes of its primitive cell, in the same method, at 0 K, and gives the rigid bands' values. The unfolded band's shift and slope at one pair of k-points then give the values with the dopant, and those with the same carriers in a uniform background in its place. Those points lie away from the array's Bragg planes, on HSE06's surface for the nearest of 0.5, 1, 2 or 3 carriers in the cell. An ordered array also slows an orbital just by mixing in the host's states that it folds nearby, as a random alloy wouldn't. So the slope is divided by that which the same mixture of up to 14 of the nearest would have in the rigid bands. The Fermi level and the edges keep the array's repulsion between those states, except among nearly level ones, whose mean is taken. The optical mass is ne²/ε₀ωp², with ωp unscreened, so a measured plasma edge lies lower by about √ε∞. It has no enhancement by phonons. None of these functionals has the carriers' dynamical screening, which narrows a real doped crystal's gap, and only the hybrid has part of their exchange. The absorption edge is the lowest vertical transition that the carriers don't block, whether or not it's allowed, with no excitons or band tails. The band that holds no carriers is taken to shift as its edge does. The array folds host states near the conduction edge onto each other, and the dopant's self-consistent potential mixes them. The scattering potential is the root-mean-square matrix element between those that first become nearly level, about 0.80 eV from the edge and 0.50 Å⁻¹ apart, times the cell's volume. Where a second band is nearly level at the same wavevector, the mean includes the element with it too, which may be zero by symmetry. In the Born approximation the rate of scattering between them goes as its square. It isn't a mobility, and says nothing of scattering between other states. It's left out where the dopant mixes them strongly with further levels.", "known_error": "The masses missed our check against measured plasma energies: for 10 pairs of host and dopant, HSE06's median error was 32%, and the meta-GGAs' 19 to 34%. In HSE06, Mo in In₂O₃ got no mass, and counts as a miss. P in Ge was within 1%, Sn in In₂O₃ about 10% too light, C in GaAs 45% too heavy, and Nb in SrTiO₃ 65% too light. Two labs' masses for Al in ZnO themselves differ by a factor of 1.8. The rise of the absorption edge, or of the Fermi level over the valence edge, missed our check: for 10 donors in oxides and GaN, HSE06's was always above the measured one, by a median of 0.24 eV, or 82%, and the meta-GGAs' by 0.23 to 0.29 eV. It had the right order in 39 of the 41 pairs of one lab's samples that differ by over 0.05 eV. The gap's narrowing by carriers missed our check: for Si in β-Ga₂O₃ and Zn in GaAs, HSE06 gave only about 12% of that inferred from measurements, and the meta-GGAs about 5%. In our tests on F in ZnO and Al in Si, a cutoff of 620 eV with finer grids moved the meta-GGAs' change of gap, Fermi level and mass by at most 1%. For Al in 54 atoms of Si, a finer k-mesh moved HSE06's by 3%, 1% and under 1%. The array's shape matters. For 147 dopants in two shapes of cell, scaled to one concentration, r²SCAN's change of gap differed by a median of 0.012 eV (28% of it), and for one in ten by over 0.04 eV, or more than its own size. Between two shapes of cell, for 120 donors and acceptors in r²SCAN, the dopant's effect on the Fermi level differed by a median of 0.006 eV (2% of its depth), and for one in ten by over 0.04 eV (9%). Its effect on the mass differed by under 4% of the mass for nine in ten.", "r²SCAN, a meta-GGA": {"k_mesh": "3×3×3, through Γ", "spin": "It was run without spin.", "outcome": "Each dopant gives 2 free electrons to the host's conduction band, or 9.8×10²⁰ cm⁻³.", "undoped_gap_eV": 1.749, "gap_change_eV": -0.053, "conduction_edge": {"shift_eV": -0.074, "weight_kept_percent": 98, "on_the_dopant_percent": 0.8}, "valence_edge": {"shift_eV": -0.021, "weight_kept_percent": 85, "on_the_dopant_percent": 0.0}, "free_electrons": {"with_the_dopant": {"fermi_level_above_the_conduction_edge_eV": 1.137, "fermi_level_above_the_valence_edge_eV": 2.833, "absorption_edge's_rise_eV": 1.086, "optical_mass_in_electron_masses": 0.397, "unscreened_plasma_energy_eV": 1.85}, "undoped_in_a_uniform_background": {"gap_change_eV": -0.002, "fermi_level_above_the_conduction_edge_eV": 1.14, "absorption_edge's_rise_eV": 1.141, "optical_mass_in_electron_masses": 0.412, "unscreened_plasma_energy_eV": 1.81}, "undoped_with_rigid_bands": {"fermi_level_above_the_conduction_edge_eV": 1.135, "absorption_edge's_rise_eV": 1.137, "optical_mass_in_electron_masses": 0.414, "optical_mass_by_axis": {"across c": 0.411, "along c": 0.422}, "unscreened_plasma_energy_eV": 1.81, "states_at_the_fermi_level_per_eV_cm3": 1.7e+21}}, "band_at_the_fermi_surface": {"slope_over_the_undoped_band's": 1.04, "with_only_the_seven_nearest_put_down_to_the_array": 1.04, "with_the_array's_own_slowing": 1.02, "weight_kept_percent": 96, "on_the_dopant_percent": 0.8, "mostly_in_its_shell": "s", "on_the_replaced_atom_when_undoped_percent": 0.3}, "scattering_potential_for_electrons_eV_ang3": 110.0}, "TASK, a meta-GGA made for band gaps": {"k_mesh": "3×3×3, through Γ", "spin": "It was run without spin.", "outcome": "Each dopant gives 2 free electrons to the host's conduction band, or 9.8×10²⁰ cm⁻³.", "undoped_gap_eV": 2.669, "gap_change_eV": -0.081, "conduction_edge": {"shift_eV": -0.111, "weight_kept_percent": 98, "on_the_dopant_percent": 1.1}, "valence_edge": {"shift_eV": -0.03, "weight_kept_percent": 85, "on_the_dopant_percent": 0.0}, "free_electrons": {"with_the_dopant": {"fermi_level_above_the_conduction_edge_eV": 1.057, "fermi_level_above_the_valence_edge_eV": 3.645, "absorption_edge's_rise_eV": 0.979, "optical_mass_in_electron_masses": 0.396, "unscreened_plasma_energy_eV": 1.85}, "undoped_in_a_uniform_background": {"gap_change_eV": -0.027, "fermi_level_above_the_conduction_edge_eV": 1.061, "absorption_edge's_rise_eV": 1.037, "optical_mass_in_electron_masses": 0.416, "unscreened_plasma_energy_eV": 1.8}, "undoped_with_rigid_bands": {"fermi_level_above_the_conduction_edge_eV": 1.051, "absorption_edge's_rise_eV": 1.053, "optical_mass_in_electron_masses": 0.423, "optical_mass_by_axis": {"across c": 0.415, "along c": 0.441}, "unscreened_plasma_energy_eV": 1.79, "states_at_the_fermi_level_per_eV_cm3": 1.7e+21}}, "band_at_the_fermi_surface": {"slope_over_the_undoped_band's": 1.07, "with_only_the_seven_nearest_put_down_to_the_array": 1.07, "with_the_array's_own_slowing": 1.04, "weight_kept_percent": 95, "on_the_dopant_percent": 1.1, "mostly_in_its_shell": "s", "on_the_replaced_atom_when_undoped_percent": 0.3}, "scattering_potential_for_electrons_eV_ang3": 130.0}, "LAK, a meta-GGA made for gaps and bonding": {"k_mesh": "3×3×3, through Γ", "spin": "It was run without spin.", "outcome": "Each dopant gives 2 free electrons to the host's conduction band, or 9.8×10²⁰ cm⁻³.", "undoped_gap_eV": 1.98, "gap_change_eV": -0.045, "conduction_edge": {"shift_eV": -0.067, "weight_kept_percent": 98, "on_the_dopant_percent": 0.9}, "valence_edge": {"shift_eV": -0.022, "weight_kept_percent": 85, "on_the_dopant_percent": 0.0}, "free_electrons": {"with_the_dopant": {"fermi_level_above_the_conduction_edge_eV": 1.105, "fermi_level_above_the_valence_edge_eV": 3.04, "absorption_edge's_rise_eV": 1.062, "optical_mass_in_electron_masses": 0.398, "unscreened_plasma_energy_eV": 1.84}, "undoped_in_a_uniform_background": {"gap_change_eV": 0.012, "fermi_level_above_the_conduction_edge_eV": 1.109, "absorption_edge's_rise_eV": 1.122, "optical_mass_in_electron_masses": 0.414, "unscreened_plasma_energy_eV": 1.81}, "undoped_with_rigid_bands": {"fermi_level_above_the_conduction_edge_eV": 1.107, "absorption_edge's_rise_eV": 1.108, "optical_mass_in_electron_masses": 0.416, "optical_mass_by_axis": {"across c": 0.411, "along c": 0.424}, "unscreened_plasma_energy_eV": 1.8, "states_at_the_fermi_level_per_eV_cm3": 1.7e+21}}, "band_at_the_fermi_surface": {"slope_over_the_undoped_band's": 1.04, "with_only_the_seven_nearest_put_down_to_the_array": 1.04, "with_the_array's_own_slowing": 1.02, "weight_kept_percent": 95, "on_the_dopant_percent": 0.9, "mostly_in_its_shell": "s", "on_the_replaced_atom_when_undoped_percent": 0.3}, "scattering_potential_for_electrons_eV_ang3": 110.0}, "no_result": {"HSE06": "It wasn't run in this cell."}, "agreement": "The methods agree on the number of free carriers. At the undoped lattice the gap narrows in r²SCAN, TASK and LAK. Against the rigid bands', the optical mass changes by no more than 8% in r²SCAN, TASK and LAK."}, "run_times": ["PBEsol relaxation of a doped cell in VASP, 12 runs (28 to 63 atoms): 53 to 854 s each on 8 vCPUs (AMD EPYC, Intel Xeon).", "r²SCAN relaxation of a doped cell in VASP, 17 runs (28 to 175 atoms): 893 to 24,140 s each on 32 vCPUs (AMD EPYC, Intel Xeon).", "r²SCAN relaxation of a doped cell in VASP, 4 runs (28 atoms): 898 to 2,429 s each on 16 vCPUs (AMD EPYC, Intel Xeon).", "r²SCAN relaxation of a doped cell in VASP (28 atoms): 1,285 s on 8 vCPUs (AMD EPYC).", "r²SCAN bands of the doped cell in VASP (175 atoms): 4,143 s on 32 vCPUs (AMD EPYC).", "r²SCAN bands of the undoped cell in VASP (175 atoms): 3,316 s on 32 vCPUs (Intel Xeon).", "r²SCAN bands of the undoped cell with carriers in a uniform background in VASP (175 atoms): 5,846 s on 32 vCPUs (AMD EPYC).", "TASK bands of the doped cell in VASP (175 atoms): 8,827 s on 32 vCPUs (AMD EPYC).", "TASK bands of the undoped cell in VASP (175 atoms): 14,396 s on 32 vCPUs (AMD EPYC).", "TASK bands of the undoped cell with carriers in a uniform background in VASP (175 atoms): 10,469 s on 32 vCPUs (AMD EPYC).", "LAK bands of the doped cell in VASP (175 atoms): 4,562 s on 32 vCPUs (AMD EPYC).", "LAK bands of the undoped cell in VASP (175 atoms): 4,098 s on 32 vCPUs (AMD EPYC).", "LAK bands of the undoped cell with carriers in a uniform background in VASP (175 atoms): 6,181 s on 32 vCPUs (AMD EPYC).", "r²SCAN stress of the doped cell in VASP (175 atoms): 7,238 s on 32 vCPUs (AMD EPYC).", "r²SCAN stress of the undoped cell in VASP (175 atoms): 6,287 s on 32 vCPUs (AMD EPYC)."]}